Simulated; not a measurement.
{"material": "TiPt₈ on 6H-SiC(000-1)", "family": "contacts to silicon carbide", "design": {"semiconductor": "6H-SiC", "face": "(000-1)", "contact": "TiPt8"}, "name": "TiPt₈ on 6H-SiC(000-1)", "semiconductor": "6H-SiC", "semiconductor_face": "(000-1)", "contact": "TiPt8", "contact_structure": "relaxed from COD 1522696", "contact_space_group": "I4/mmm", "spin": "none, so any magnetic order is left out", "terminating_element": null, "segregated_element": null, "method": "Periodic cells of alternating semiconductor and contact, each with two interfaces and its own orientation of the contact, which takes the strain. The learned potential PET-MAD chose each cell's endings and arrangement. Our DFT code then relaxed all but the semiconductor's middle in r²SCAN (PAW, 480 eV). A barrier joins r²SCAN's Fermi level to the bulk's HSE06 band edges through the electrostatic potential in that middle, with spin–orbit coupling in the valence edge. It is the named face's, and the interface energy is the mean of that face's and the opposite one's. The interface energy is against the bulk semiconductor and the strained contact, whose strain energy is the learned potential's, at the chemical potentials given, which are in the middle of any range that is left free, and against the pure element for any added atoms. That with no reservoir has each cell at the potentials that favour it least, of those that the two crystals allow. A relaxation has settled once its forces are under 0.12 eV/Å and the next step promises under 0.03 eV, or once they are under 0.35 eV/Å and two steps have gained under 0.03 eV.", "check_against_measurements": {"summary": "This method failed its comparison with measurements on such contacts. Against 8 published barriers of cleanly laid or reacted contacts on bare 6H-SiC, it was 0.39 eV off (root mean square), and 0.18 eV too high on average. Seven more, on oxygen-covered 3C-SiC, were 0.71 eV too low. Over all 15, the difference between two contacts was 0.51 eV off, which is worse than the 0.41 eV of predicting none, and had the right sign in only 12 of 23 pairs that differ by 0.2 eV or more. Most compounds, and interface energies, are unchecked. The calculated gaps are 0.11 to 0.14 eV under the measured ones in Hara's thesis (Kyoto University). So these values are this method's, and aren't known to be a real contact's.", "properties": {}}, "notes": ["with one cell, the barrier is that of the arrangement found, and another search could give a different one", "on this polar face the barrier is rough, as the potential's slope in the semiconductor's middle is followed in a straight line to the face", "every interface is clean and at 0 K; the search lets the outer 3 to 4 Å of each crystal mix, which for a reactive metal can take up most or all of the contact, as that may be only 11 Å thick", "the search is short and can miss the lowest arrangement, and the barriers have no image lowering or band bending", "the k-mesh is shifted to leave out the zone's centre, so states at a band's very edge aren't sampled; a negative barrier means that the Fermi level lies in the band, and its size is rough", "VASP supplied the band edges' small steps from the k-mesh to the true extrema, and the spin–orbit shift", "the search could add or remove outer atoms, so the element that meets the contact needn't be the one that usually ends this face"], "electron_barrier_eV": 0.63, "hole_barrier_eV": 2.28, "hse06_band_gap_eV": 2.91, "interface_energy_J_per_m2": 0.16, "interface_energy_with_no_reservoir_J_per_m2": 0.84, "values_are": "means over the cells", "cells_without_a_result": 0, "barrier_standard_error_eV": 0.27, "barrier_standard_error_is": "from the 0.27 eV by which such a contact's cells usually scatter", "chemical_potentials_against_the_elements_eV": {"Si": -0.36, "C": -0.36, "Ti": -2.2, "Pt": -0.28}, "cells": [{"contact_face": "(110)", "contact_strains_percent": [0.4, -5.7], "area_angstrom2": 65.6, "formula": "C72Pt54Si83Ti6", "electron_barrier_eV": 0.63, "hole_barrier_eV": 2.28, "interface_energy_J_per_m2": 0.16, "rough_electron_barrier_at_the_opposite_face_eV": 1.65, "k_mesh": [4, 4, 1], "largest_force_eV_per_angstrom": 0.064, "relaxation_settled": true, "thickest_mixed_layer_angstrom": 1.4, "contact_atoms": 60, "contact_atoms_over_3.6_angstrom_from_the_semiconductors": 34, "structure_from_the_learned_potential": {"lattice_angstrom": [[-3.077, 5.329, 0.0], [-7.692, -7.993, 0.0], [1.729, 3.397, 39.179]], "species": ["Ti", "Pt", "Pt", "Pt", "Pt", "Ti", "Ti", "Pt", "Pt", "Si", "Si", "Pt", "Pt", "Pt", "Pt", "Pt", "Pt", "Pt", "Pt", "Si", "Si", "Si", "Si", "Si", "Si", "Si", "Si", "C", "C", "C", "C", "C", "C", "C", "C", "Si", "Si", "Si", "Si", "Si", "Si", "Si", "Si", "C", "C", "C", "C", "C", "C", "C", "C", "Si", "Si", "Si", "Si", "Si", "Si", "Si", "Si", "C", "C", "C", "C", "C", "C", "C", "C", "Si", "Si", "Si", "Si", "Si", "Si", "Si", "Si", "C", "C", "C", "C", "C", "C", "C", "C", "Si", "Si", "Si", "Si", "Si", "Si", "Si", "Si", "C", "C", "C", "C", "C", "C", "C", "C", "Si", "Si", "Si", "Si", "Si", "Si", "Si", "Si", "C", "C", "C", "C", "C", "C", "C", "C", "Si", "Si", "Si", "Si", "Si", "Si", "Si", "Si", "C", "C", "C", "C", "C", "C", "C", "C", "Si", "Si", "Si", "Si", "Si", "Si", "Si", "Si", "C", "C", "C", "C", "C", "C", "C", "C", "Si", "Si", "Si", "Si", "Si", "Si", "Si", "Si", "C", "C", "C", "C", "C", "C", "C", "C", "Si", "Si", "Si", "Si", "Si", "Si", "Si", "Si", "Pt", "Pt", "Pt", "Pt", "Pt", "Pt", "Pt", "Si", "Pt", "Pt", "Pt", "Pt", "Pt", "Pt", "Pt", "Pt", "Pt", "Ti", "Ti", "Ti", "Pt", "Pt", "Pt", "Pt", "Pt", "Pt", "Pt", "Pt", "Pt", "Pt", "Pt", "Pt", "Pt", "Pt", "Pt", "Pt", "Pt", "Pt", "Pt", "Pt", "Pt", "Pt", "Pt", "Pt"], "cartesian_positions_angstrom": [[-6.067, -2.122, -15.113], [-3.386, -2.035, -15.07], [-5.906, -4.746, -15.088], [-8.737, -2.134, -15.071], [-0.797, 0.561, -14.914], [-8.588, -4.817, -14.903], [-3.442, 0.542, -14.892], [-6.083, 0.522, -14.883], [-3.586, 3.104, -14.834], [-3.847, -3.167, -13.104], [-8.085, -2.6, -12.906], [-7.129, -6.151, -12.834], [-2.14, 1.716, -12.818], [-2.0, -0.974, -12.822], [-4.784, -1.017, -12.759], [-7.43, -0.448, -12.695], [-10.077, -3.59, -12.692], [-6.103, -3.703, -12.654], [-4.802, 1.685, -12.442], [-7.676, -6.188, -10.505], [-1.577, -0.88, -10.488], [-3.089, 1.789, -10.47], [-9.301, -3.546, -10.426], [-4.621, -0.916, -10.402], [-7.668, -0.855, -10.389], [-6.061, 1.762, -10.342], [-6.157, -3.528, -10.339], [-1.526, 0.901, -9.828], [-9.227, -1.757, -9.79], [-7.731, -4.426, -9.794], [-3.129, 3.55, -9.775], [-3.075, -1.788, -9.752], [-4.581, -4.41, -9.74], [-6.161, -1.764, -9.717], [-4.569, 0.842, -9.696], [-1.534, 0.891, -7.916], [-9.232, -1.77, -7.897], [-3.094, 3.55, -7.89], [-7.708, -4.438, -7.897], [-3.072, -1.778, -7.865], [-4.603, -4.429, -7.853], [-6.154, -1.769, -7.846], [-4.596, 0.874, -7.831], [-10.769, -2.661, -7.268], [-1.548, 2.663, -7.264], [-6.158, -5.321, -7.264], [-7.7, -2.664, -7.251], [-3.053, -0.005, -7.237], [-4.616, 2.658, -7.235], [-4.613, -2.656, -7.228], [-6.15, 0.002, -7.221], [-7.696, -2.666, -5.357], [-6.153, 0.001, -5.338], [-4.612, 2.665, -5.347], [-6.157, -5.327, -5.362], [-4.612, -2.662, -5.343], [-3.064, 0.0, -5.348], [-9.232, -5.33, -5.364], [0.001, 0.003, -5.366], [-9.231, -1.774, -4.723], [-4.618, -4.441, -4.715], [-3.074, -1.776, -4.712], [-7.695, -4.442, -4.723], [-6.156, -1.779, -4.714], [-4.61, 0.887, -4.714], [-3.074, 3.556, -4.721], [-1.533, 0.891, -4.718], [-9.23, -1.776, -2.831], [-4.615, -4.441, -2.831], [-3.077, -1.776, -2.831], [-7.692, -4.441, -2.831], [-6.153, -1.776, -2.831], [-4.615, 0.888, -2.831], [-3.077, 3.553, -2.831], [-1.538, 0.888, -2.831], [-7.692, -6.217, -2.204], [-6.153, -3.553, -2.204], [-4.615, -0.888, -2.204], [-9.23, -3.553, -2.204], [-7.692, -0.888, -2.204], [-6.153, 1.776, -2.204], [-1.538, -0.888, -2.204], [-3.077, 1.776, -2.204], [-7.692, -6.217, -0.317], [-6.153, -3.553, -0.317], [-4.615, -0.888, -0.317], [-9.23, -3.553, -0.317], [-7.692, -0.888, -0.317], [-6.153, 1.776, -0.317], [-1.538, -0.888, -0.317], [-3.077, 1.776, -0.317], [-7.692, -2.664, 0.307], [-6.153, 0.0, 0.307], [-4.615, 2.664, 0.307], [-6.153, -5.329, 0.307], [-4.615, -2.664, 0.307], [-3.077, 0.0, 0.307], [-9.23, -5.329, 0.307], [0.0, 0.0, 0.307], [-7.692, -2.664, 2.2], [-6.153, 0.0, 2.2], [-4.615, 2.664, 2.2], [-6.153, -5.329, 2.2], [-4.615, -2.664, 2.2], [-3.077, 0.0, 2.2], [-9.23, -5.329, 2.2], [0.0, 0.0, 2.2], [-7.692, -6.217, 2.831], [-6.153, -3.553, 2.831], [-4.615, -0.888, 2.831], [-9.23, -3.553, 2.831], [-7.692, -0.888, 2.831], [-6.153, 1.776, 2.831], [-1.538, -0.888, 2.831], [-3.077, 1.776, 2.831], [-7.691, -6.22, 4.716], [-6.154, -3.555, 4.716], [-4.617, -0.891, 4.71], [-9.228, -3.554, 4.716], [-7.692, -0.89, 4.715], [-6.155, 1.774, 4.713], [-1.537, -0.89, 4.715], [-3.075, 1.774, 4.713], [-9.229, -1.778, 5.352], [-4.618, -4.443, 5.351], [-3.08, -1.777, 5.342], [-7.691, -4.444, 5.355], [-6.156, -1.779, 5.35], [-4.615, 0.884, 5.339], [-3.072, 3.551, 5.347], [-1.537, 0.886, 5.35], [-4.613, 0.886, 7.211], [-3.08, -1.775, 7.216], [-6.157, -1.778, 7.228], [-4.618, -4.441, 7.229], [-3.071, 3.547, 7.225], [-9.232, -1.783, 7.232], [-1.535, 0.884, 7.23], [-7.694, -4.45, 7.237], [-4.618, 2.662, 7.83], [-6.152, 0.003, 7.855], [-3.076, 0.0, 7.859], [-4.619, -2.664, 7.865], [-7.694, -2.672, 7.876], [-10.766, -2.671, 7.872], [-6.154, -5.337, 7.879], [-9.229, -5.34, 7.886], [-4.616, 2.667, 9.691], [-6.141, 0.021, 9.729], [-4.615, -2.651, 9.746], [-3.073, 0.0, 9.743], [-7.697, -2.673, 9.758], [-3.078, 5.303, 9.755], [-6.158, -5.344, 9.761], [-1.546, 2.644, 9.779], [-6.166, -1.751, 10.371], [-3.072, -1.776, 10.361], [-4.616, -4.438, 10.371], [-4.606, 0.906, 10.374], [-3.092, 3.532, 10.38], [-9.235, -1.796, 10.418], [-7.691, -4.451, 10.418], [-1.53, 0.857, 10.422], [-6.186, -1.624, 12.217], [-4.59, -4.44, 12.218], [-2.83, -1.779, 12.233], [-4.484, 1.193, 12.242], [-3.361, 3.372, 12.248], [-7.728, -4.486, 12.286], [-9.235, -1.841, 12.293], [-1.486, 0.74, 12.304], [-4.612, -2.589, 13.552], [-1.634, 2.598, 13.634], [-6.01, 0.194, 13.67], [-6.111, -5.352, 13.667], [-7.594, -2.673, 13.696], [-3.012, 5.134, 13.765], [-3.121, 0.014, 13.776], [-5.71, 2.609, 14.889], [-1.335, -1.256, 15.994], [-6.565, -6.685, 16.04], [-4.1, -4.082, 16.065], [-4.199, -1.346, 16.068], [-6.75, -4.023, 16.036], [-1.58, 1.336, 16.062], [-4.263, 1.269, 16.027], [-9.445, -4.006, 16.04], [-6.91, -1.37, 16.051], [-5.625, -0.025, 18.108], [-8.182, -2.688, 18.039], [-3.01, 2.64, 18.039], [-2.922, 0.009, 18.092], [-5.509, -2.648, 18.072], [-8.053, -5.294, 18.064], [-5.688, 2.577, 18.059], [-8.306, -0.101, 18.104], [-3.135, 5.264, 18.098], [-4.313, 1.308, 20.029], [-6.908, -1.38, 20.049], [-9.436, -4.018, 20.053], [-3.968, -4.045, 20.095], [-6.53, -6.702, 20.144], [-1.385, -1.365, 20.095], [-4.18, -1.362, 20.082], [-6.733, -4.027, 20.088], [-1.586, 1.319, 20.09], [-2.65, -2.694, 22.138], [-5.28, -5.402, 22.194], [-0.105, -0.022, 22.195], [-5.482, -2.714, 22.128], [-7.999, -5.331, 22.158], [-2.89, -0.005, 22.11], [-5.63, -0.055, 22.206], [-8.167, -2.7, 22.328], [-3.036, 2.668, 22.218]]}, "structure_relaxed_in_r2scan": {"lattice_angstrom": [[-3.077, 5.329, 0.0], [-7.692, -7.993, 0.0], [1.779, 3.39, 39.242]], "species": ["Ti", "Pt", "Pt", "Pt", "Pt", "Ti", "Ti", "Pt", "Pt", "Si", "Si", "Pt", "Pt", "Pt", "Pt", "Pt", "Pt", "Pt", "Pt", "Si", "Si", "Si", "Si", "Si", "Si", "Si", "Si", "C", "C", "C", "C", "C", "C", "C", "C", "Si", "Si", "Si", "Si", "Si", "Si", "Si", "Si", "C", "C", "C", "C", "C", "C", "C", "C", "Si", "Si", "Si", "Si", "Si", "Si", "Si", "Si", "C", "C", "C", "C", "C", "C", "C", "C", "Si", "Si", "Si", "Si", "Si", "Si", "Si", "Si", "C", "C", "C", "C", "C", "C", "C", "C", "Si", "Si", "Si", "Si", "Si", "Si", "Si", "Si", "C", "C", "C", "C", "C", "C", "C", "C", "Si", "Si", "Si", "Si", "Si", "Si", "Si", "Si", "C", "C", "C", "C", "C", "C", "C", "C", "Si", "Si", "Si", "Si", "Si", "Si", "Si", "Si", "C", "C", "C", "C", "C", "C", "C", "C", "Si", "Si", "Si", "Si", "Si", "Si", "Si", "Si", "C", "C", "C", "C", "C", "C", "C", "C", "Si", "Si", "Si", "Si", "Si", "Si", "Si", "Si", "C", "C", "C", "C", "C", "C", "C", "C", "Si", "Si", "Si", "Si", "Si", "Si", "Si", "Si", "Pt", "Pt", "Pt", "Pt", "Pt", "Pt", "Pt", "Si", "Pt", "Pt", "Pt", "Pt", "Pt", "Pt", "Pt", "Pt", "Pt", "Ti", "Ti", "Ti", "Pt", "Pt", "Pt", "Pt", "Pt", "Pt", "Pt", "Pt", "Pt", "Pt", "Pt", "Pt", "Pt", "Pt", "Pt", "Pt", "Pt", "Pt", "Pt", "Pt", "Pt", "Pt", "Pt", "Pt"], "cartesian_positions_angstrom": [[-6.093, -2.076, -15.152], [-3.393, -2.0, -15.113], [-5.949, -4.719, -15.134], [-8.797, -2.078, -15.132], [-0.865, 0.599, -14.913], [-8.641, -4.783, -14.971], [-3.496, 0.575, -14.914], [-6.139, 0.552, -14.918], [-3.608, 3.153, -14.824], [-3.951, -3.175, -13.196], [-8.14, -2.568, -12.994], [-7.162, -6.159, -12.836], [-2.198, 1.728, -12.8], [-2.003, -0.952, -12.824], [-4.764, -0.991, -12.791], [-7.412, -0.45, -12.685], [-10.088, -3.598, -12.642], [-6.181, -3.723, -12.678], [-4.913, 1.715, -12.468], [-7.664, -6.207, -10.491], [-1.562, -0.9, -10.477], [-3.065, 1.778, -10.468], [-9.287, -3.552, -10.399], [-4.611, -0.912, -10.408], [-7.659, -0.859, -10.382], [-6.056, 1.771, -10.343], [-6.153, -3.542, -10.353], [-1.509, 0.884, -9.821], [-9.209, -1.764, -9.778], [-7.717, -4.439, -9.787], [-3.112, 3.535, -9.761], [-3.072, -1.785, -9.745], [-4.576, -4.411, -9.749], [-6.146, -1.772, -9.732], [-4.558, 0.842, -9.709], [-1.523, 0.886, -7.91], [-9.221, -1.773, -7.889], [-3.085, 3.544, -7.879], [-7.7, -4.443, -7.891], [-3.069, -1.778, -7.863], [-4.595, -4.429, -7.858], [-6.146, -1.775, -7.855], [-4.587, 0.873, -7.839], [-10.758, -2.665, -7.259], [-1.538, 2.658, -7.256], [-6.147, -5.322, -7.258], [-7.688, -2.666, -7.247], [-3.047, -0.005, -7.232], [-4.61, 2.656, -7.231], [-4.607, -2.658, -7.225], [-6.141, 0.0, -7.227], [-7.69, -2.666, -5.356], [-6.148, -0.0, -5.343], [-4.61, 2.663, -5.346], [-6.151, -5.327, -5.36], [-4.61, -2.663, -5.343], [-3.061, -0.001, -5.347], [-9.227, -5.332, -5.361], [0.005, 0.001, -5.362], [-9.228, -1.775, -4.72], [-4.614, -4.442, -4.714], [-3.072, -1.777, -4.709], [-7.691, -4.442, -4.719], [-6.152, -1.778, -4.712], [-4.607, 0.885, -4.712], [-3.072, 3.553, -4.718], [-1.531, 0.889, -4.714], [-9.23, -1.776, -2.831], [-4.615, -4.441, -2.831], [-3.077, -1.776, -2.831], [-7.692, -4.441, -2.831], [-6.153, -1.776, -2.831], [-4.615, 0.888, -2.831], [-3.077, 3.553, -2.831], [-1.538, 0.888, -2.831], [-7.692, -6.217, -2.204], [-6.153, -3.553, -2.204], [-4.615, -0.888, -2.204], [-9.23, -3.553, -2.204], [-7.692, -0.888, -2.204], [-6.153, 1.776, -2.204], [-1.538, -0.888, -2.204], [-3.077, 1.776, -2.204], [-7.692, -6.217, -0.317], [-6.153, -3.553, -0.317], [-4.615, -0.888, -0.317], [-9.23, -3.553, -0.317], [-7.692, -0.888, -0.317], [-6.153, 1.776, -0.317], [-1.538, -0.888, -0.317], [-3.077, 1.776, -0.317], [-7.692, -2.664, 0.307], [-6.153, 0.0, 0.307], [-4.615, 2.664, 0.307], [-6.153, -5.329, 0.307], [-4.615, -2.664, 0.307], [-3.077, 0.0, 0.307], [-9.23, -5.329, 0.307], [0.0, 0.0, 0.307], [-7.692, -2.664, 2.2], [-6.153, 0.0, 2.2], [-4.615, 2.664, 2.2], [-6.153, -5.329, 2.2], [-4.615, -2.664, 2.2], [-3.077, 0.0, 2.2], [-9.23, -5.329, 2.2], [0.0, 0.0, 2.2], [-7.692, -6.217, 2.831], [-6.153, -3.553, 2.831], [-4.615, -0.888, 2.831], [-9.23, -3.553, 2.831], [-7.692, -0.888, 2.831], [-6.153, 1.776, 2.831], [-1.538, -0.888, 2.831], [-3.077, 1.776, 2.831], [-7.692, -6.218, 4.716], [-6.157, -3.554, 4.716], [-4.62, -0.891, 4.71], [-9.23, -3.554, 4.716], [-7.695, -0.889, 4.716], [-6.158, 1.774, 4.712], [-1.539, -0.89, 4.715], [-3.077, 1.774, 4.713], [-9.23, -1.778, 5.354], [-4.619, -4.442, 5.351], [-3.082, -1.777, 5.34], [-7.693, -4.443, 5.357], [-6.158, -1.778, 5.349], [-4.617, 0.885, 5.337], [-3.074, 3.551, 5.348], [-1.537, 0.887, 5.348], [-4.619, 0.884, 7.212], [-3.086, -1.776, 7.217], [-6.162, -1.779, 7.232], [-4.624, -4.443, 7.234], [-3.075, 3.548, 7.229], [-9.235, -1.784, 7.239], [-1.536, 0.886, 7.231], [-7.698, -4.449, 7.244], [-4.622, 2.661, 7.825], [-6.156, 0.003, 7.855], [-3.077, 0.002, 7.847], [-4.623, -2.663, 7.863], [-7.696, -2.671, 7.879], [-10.77, -2.671, 7.874], [-6.159, -5.338, 7.88], [-9.233, -5.338, 7.884], [-4.625, 2.66, 9.691], [-6.157, 0.009, 9.739], [-4.629, -2.654, 9.755], [-3.082, -0.002, 9.729], [-7.707, -2.675, 9.772], [-3.085, 5.298, 9.769], [-6.17, -5.35, 9.773], [-1.557, 2.644, 9.787], [-6.176, -1.759, 10.379], [-3.087, -1.774, 10.344], [-4.628, -4.442, 10.372], [-4.617, 0.89, 10.358], [-3.109, 3.522, 10.379], [-9.246, -1.803, 10.428], [-7.704, -4.455, 10.418], [-1.542, 0.854, 10.416], [-6.16, -1.653, 12.235], [-4.642, -4.438, 12.226], [-2.816, -1.684, 12.205], [-4.452, 1.119, 12.23], [-3.424, 3.358, 12.253], [-7.744, -4.486, 12.297], [-9.229, -1.855, 12.322], [-1.49, 0.779, 12.304], [-4.515, -2.574, 13.528], [-1.667, 2.628, 13.634], [-6.04, 0.206, 13.625], [-6.137, -5.35, 13.668], [-7.57, -2.679, 13.701], [-3.047, 5.14, 13.751], [-3.112, 0.038, 13.789], [-5.646, 2.601, 14.9], [-1.305, -1.264, 16.017], [-6.537, -6.688, 16.042], [-4.06, -4.08, 16.046], [-4.16, -1.354, 16.084], [-6.711, -4.024, 16.037], [-1.543, 1.339, 16.09], [-4.242, 1.265, 16.077], [-9.428, -4.011, 16.052], [-6.866, -1.36, 16.04], [-5.592, -0.02, 18.141], [-8.157, -2.667, 18.056], [-2.986, 2.653, 18.058], [-2.897, 0.018, 18.116], [-5.488, -2.64, 18.069], [-8.024, -5.284, 18.069], [-5.678, 2.596, 18.094], [-8.261, -0.073, 18.094], [-3.106, 5.282, 18.108], [-4.294, 1.328, 20.052], [-6.893, -1.37, 20.069], [-9.409, -3.996, 20.085], [-3.952, -4.036, 20.125], [-6.504, -6.681, 20.144], [-1.368, -1.336, 20.113], [-4.179, -1.35, 20.103], [-6.708, -4.016, 20.086], [-1.563, 1.343, 20.102], [-2.634, -2.664, 22.15], [-5.28, -5.384, 22.221], [-0.099, 0.016, 22.218], [-5.479, -2.707, 22.157], [-7.98, -5.31, 22.168], [-2.886, 0.029, 22.134], [-5.627, -0.034, 22.25], [-8.171, -2.675, 22.38], [-3.027, 2.711, 22.257]]}}], "notes_on_the_results": {"notes": ["the search could add or remove atoms at the chemical potentials given, as if from a reservoir, and the interface energy includes what that gained; had the two crystals been their only source, with pure elements left over, the same cells would give 0.84 J/m², or less if those elements reacted in turn"]}, "run_times": ["structure search with the learned potential PET-MAD, 2 runs (148 to 215 atoms): 676 to 774 s each on 16 vCPUs (AMD EPYC, Intel Xeon).", "r²SCAN relaxation in our DFT code (215 atoms): 370 s on 16 vCPUs (AMD EPYC).", "r²SCAN single point in our DFT code (215 atoms): 1,349 s on 16 vCPUs (AMD EPYC)."]}